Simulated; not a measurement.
{"formula": "Ti5In", "space_group": "P-62m", "property": "orbital make-up of the electronic states", "method": {"name": "r²SCAN, with Löwdin's projections of the states", "program": "our DFT code", "known_error": "In our tests on 61 crystals, our DFT code and VASP agreed within 0.05 eV on a centre and 1 point on a share nine times in ten, but another choice of orbitals often changes a share by 10 to 60% of itself, and typically moves a centre by 0.1 eV, or by 0.3 for an early metal's d and 0.7 for a metal's p."}, "notes": ["Our DFT code projects the states on free atoms' orbitals, made orthogonal by Löwdin's method, and our own script averages over energy, so counts and shares are approximate.", "A shell's centre is the mean energy of the middle 80% of its filled states, over all its element's atoms, and its marks are the means around their 10% and 90% points. Its count includes its share of the bonds, so a formally empty shell has one too.", "Energies are from the Fermi level, and states are counted down to −17 eV. A shell may have gaps between its marks, so its centre is a mean and needn't be a level. Weight in a distant band can pull a mark far out, and the centre too.", "Densities of states are of both spins, and are converged to about 5%, except beside narrow peaks and in dips. Those at the Fermi level are averaged over about 0.1 eV, so beside a steep edge they take in its tail.", "The rest of the states lies in shells that aren't named, such as most elements' outer s, or in no orbital, as between the atoms. Most metals' empty p shells aren't projected on, so their neighbours' counts and shares take in part of that weight.", "These states are calculated without spin–orbit coupling, which would split In 5p."], "caution": "The crystal's structure or ground state is in some doubt; see the notes after the results.", "values": {"filled_shells": {"Ti 3d": {"electrons_per_atom": 2.9, "centre_eV": -1.25, "lower_mark_eV": -2.8, "upper_mark_eV": -0.4}, "In 5s": {"electrons_per_atom": 1.2, "centre_eV": -6.49, "lower_mark_eV": -7.5, "upper_mark_eV": -3.4}, "In 5p": {"electrons_per_atom": 2.8, "centre_eV": -2.69, "lower_mark_eV": -4.3, "upper_mark_eV": -0.9}}, "states_at_the_fermi_level_per_eV_per_atom": 0.75, "mean_states_per_eV_per_atom_in_ranges_from_the_fermi_level": {"−1.5 to 0 eV": 1.25, "−0.3 to 0 eV": 0.56, "0 to 0.3 eV": 1.15, "0 to 1.5 eV": 1.48}, "shares_at_the_fermi_level_percent": {"Ti 3d": 89, "In 5p": 3, "the rest": 7}, "states_at_the_fermi_level_per_eV_per_atom_of_its_element": {"Ti 3d": 0.8, "In 5s": 0.012, "In 5p": 0.14}}, "structure": {"cell": {"a": 5.105, "c": 4.766}, "sites": [["Ti", "2c", "1/3", "2/3", 0], ["Ti", "3g", 0.3293, 0, 0.5], ["In", "1a", 0, 0, 0]], "relaxed_in": "r²SCAN", "starting_structure": "a calculated one from the Open Quantum Materials Database"}, "ground_state": {"method": "r²SCAN", "program": "our DFT code", "energy_above_hull_meV_per_atom": 53, "magnetic_order": "ferrimagnetic", "kind_of_order_is_decided_in_this_method": false}, "notes_on_the_results": {"notes": ["Within 1.5 eV of the Fermi level the density of states, per eV and atom and averaged over about 0.1 eV, is highest (2.00) at −0.60 eV. It stays above half of that from −1.33 to −0.43 eV. Within 1.5 eV of the Fermi level it is lowest (0.43) at −0.30 eV.", "The remaining notes are on the crystal's structure and ground state.", "Another structure of this formula, one from Alexandria in space group Cmmm, lies 46 meV per atom below the crystal.", "The magnetic order is undecided, since the lowest states are too close to rank with confidence. DFT often gives a metal weak moments that the real one lacks, so this one's may not be real."]}, "run_times": {"this_property": ["Our DFT code, r²SCAN single point with density of states (6 atoms, 8×8×8 k-mesh, 3,150-point k-mesh for the density of states, spin-polarised): 70 s on 16 vCPUs (AMD EPYC)."]}}